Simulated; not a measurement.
{"formula": "MgCdTe2", "space_group": "Pmc2_1", "property": "point defect", "of": {"defect": "Cd on Mg's site"}, "method": {"name": "r²SCAN+rVV10 supercell at one k-point, searched from several starting structures in PBEsol, corrected for its size, and set against HSE06's band edges", "program": "VASP 6.6.1, with our DFT code for the band edges and the permittivity, and pydefect 0.10.1 for the correction", "known_error": "This sort of defect wasn't checked systematically, but donors' levels deeper than 0.1 eV were 0.4 eV from measured ones on average, and anion vacancies' 0.6 eV; formation energies were 0.5 eV off for Schottky and Frenkel pairs, nearly all in halides, and a like calculation of neutral oxygen vacancies was 0.8 eV off."}, "notes": ["Charges from +2 to −2 were calculated, in a supercell of 48 atoms whose images lie 10.9 Å apart. There, at one mean-value k-point, away from Γ, VASP relaxed 17 defect structures with PBEsol, and then, with r²SCAN+rVV10, the best at each charge that the defect held. A relaxation stops, often at its first step in the second functional, once it is predicted to gain under 4 meV more in the first or 8 meV in the second, and that gain is counted. One that runs out of steps may have up to 50 meV left. The size correction (after Kumagai and Oba) uses a static permittivity of 8.3 to 8.8 by axis.", "An electron that might trap itself beside it wasn't sought. Only the nearest neighbours are listed, so longer bonds may be left out. HSE06 often makes so wide a gap too narrow, by a few tenths of an eV or, in the widest, by over 2 eV, so levels may lie further from one edge or both than is given, and one just inside the true gap may be missed. The edges' error also passes into the formation energies of charged states, and of those with a shallow or localised carrier.", "The remaining notes are on the crystal's structure and ground state.", "The gap in r²SCAN+rVV10 is typically 20 to 30% too narrow, by our tests.", "With spin–orbit coupling a gap in r²SCAN+rVV10 is usually too narrow, so it needn't be nearer the real one than the gap without."], "caution": "Some of these results are doubtful; see the notes after them.", "values": {"host_band_gap_eV": 2.42, "stable_charges": [0], "transition_levels": [], "formation_energy_with_fermi_level_at_valence_band_top_eV": {"+2": 0.76, "0": 0.01, "-1": 3.22}, "formation_energy_with_fermi_level_in_mid_gap_eV": 0.01, "growth_for_these_energies": {"favours_the_defect": "most", "chemical_potentials_from_elements_at_0_K_eV": {"Cd": 0.0, "Mg": -1.02}, "in_equilibrium_with": ["solid CdTe from the Materials Project"]}}, "structure": {"cell": {"a": 4.588, "b": 7.908, "c": 7.498}, "sites": [["Mg", "2a", 0, 0.1665, 0], ["Cd", "2b", 0.5, 0.3332, 0.4986], ["Te", "2a", 0, 0.1639, 0.6283], ["Te", "2b", 0.5, 0.3293, 0.1211]], "relaxed_in": "r²SCAN+rVV10", "starting_structure": "a calculated one from the Alexandria database"}, "ground_state": {"method": "r²SCAN+rVV10", "program": "our DFT code", "energy_above_hull_meV_per_atom": 4, "magnetic_order": "none"}, "notes_on_the_results": {"notes": ["Aligned by the mean electrostatic potential, HSE06's valence-band top lies 0.25 eV below r²SCAN+rVV10's, and its conduction-band bottom 0.11 eV above r²SCAN+rVV10's, whose gap is 2.06 eV with the supercell's settings. These values leave out spin–orbit coupling, which narrows the ground state's gap by 0.25 eV. Unless it is said below, a deep level stays put while those edges move, so its depth changes by that edge's shift.", "The defect is neutral at every Fermi level, with no level in the gap. No positive state was found to be stable in the gap (though the crossing (+2/0) lies only 0.37 eV inside the valence band).", "At a charge of 0, it has 4 Te at 2.83 Å, where Mg had 4 Te at 2.78 Å.", "At a charge of +2 it or the atoms near it can rearrange, but the best such structure that was found misses being stable by 0.75 eV where it comes nearest: it has 4 Te at 2.72 to 2.95 Å, where Mg had 4 Te at 2.78 Å, and lies 0.7 Å off the site, and 2 Te atoms have moved 0.8 to 0.9 Å off their sites.", "These energies put the crystal 4 meV per atom above its competing phases of other formulas, which is within the functional's error, so it is taken as level with them, which narrows the chemical potentials' range or fixes them.", "With the Fermi level at the valence-band top, the formation energy is 5.85 eV at a charge of −2. By these runs that charge is never stable, and in a larger cell the defect may not keep it.", "Another form of this crystal is 1 meV per atom lower, so this one may be unstable to a distortion that this supercell can't hold."]}, "run_times": {"this_property": ["Our DFT code, r²SCAN single point, 2 runs (8 atoms): 8 s (45 k-points) and 16 s (144 k-points) on 4 vCPUs (AMD EPYC).", "Our DFT code, r²SCAN single point with band energies, 3 runs (8 atoms): from 9 s (45 k-points, bands at 4 k-points) to 16 s (45 k-points, bands at 48 k-points) on 4 vCPUs (AMD EPYC), summing to 37 s.", "Our DFT code, HSE06 single point with band energies (8 atoms, 45 k-points, bands at 2 k-points): 67 s on 16 vCPUs (AMD EPYC).", "Our DFT code, r²SCAN DFPT Γ-point phonons, permittivity and Born charges with their ground state (8 atoms, 54 k-points, 128-point k-mesh for the density and further k-points of its own for the field's response): 78 s on 16 vCPUs (AMD EPYC).", "pydefect, finite-size charge corrections, 17 runs: 2 s each on 4 vCPUs, summing to 34 s.", "Its runs, timed or not, include those on the perfect crystal, and any on an element, but not those behind its hull of competing phases."]}}